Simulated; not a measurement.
{"formula": "Sr2Cu3Si2", "space_group": "C2/m", "property": "Bader charges", "method": {"name": "r²SCAN, with Bader's analysis of the density", "program": "our DFT code", "known_error": "In our tests on over 100 crystals, our DFT code's and VASP's mean charges of an element differed by 0.01 e in the median, and by about 0.3 e at most, in perchlorates, where our DFT code's match a calculation with all the electrons."}, "notes": ["Sites are numbered by element in the order of the structure's list, and are given only where an element's atoms differ by 0.05 e or more.", "A Bader charge is not an oxidation state: in a salt it's usually smaller, and in an alloy it also counts how the atoms share the space.", "Our own script averages the atoms' charges, and gives any maximum of the density on a bond between two like atoms of a non-metal or metalloid to those atoms.", "Electrons between the atoms, as in an electride, count as an atom's unless the density has a maximum there."], "caution": "The crystal's structure or ground state is in some doubt; see the notes after the results.", "values": {"mean_charges_e": {"Sr": 1.25, "Cu": -0.44, "Si": -0.6}, "charges_of_unlike_sites_e": {"Cu1": -0.34, "Cu2": -0.48}, "mean_basin_volumes_Å3": {"Sr": 19.9, "Cu": 18.1, "Si": 21.3}}, "structure": {"cell": {"a": 11.375, "b": 3.981, "c": 7.178, "beta": 122.74}, "sites": [["Sr", "4i", 0.3694, 0, 0.2457], ["Cu", "2a", 0, 0, 0], ["Cu", "4i", 0.1622, 0, 0.415], ["Si", "4i", 0.363, 0, 0.7964]], "relaxed_in": "r²SCAN", "starting_structure": "a calculated one from the Alexandria database"}, "ground_state": {"method": "r²SCAN", "program": "our DFT code", "energy_above_hull_meV_per_atom": 127, "magnetic_order": "none"}, "notes_on_the_results": {"notes": ["The remaining notes are on the crystal's structure and ground state.", "The crystal lies 127 meV per atom above another structure of this formula, one from our own calculations in space group R-3m."]}, "run_times": {"this_property": ["Our DFT code, r²SCAN single point with Bader charges (7 atoms, 675 k-points): 13 s on 16 vCPUs (AMD EPYC)."]}}